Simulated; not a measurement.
{"formula": "TlMn2S4", "space_group": "P2/m", "property": "relaxed structure and formation energy", "method": {"name": "r²SCAN", "program": "our DFT code", "known_error": "On magnetic metals in our tests, it missed measured formation enthalpies by 0.08 eV per atom and volumes by 2% on average. Its competing phases and elements may have used any of our builds. Put on one zero, their energies agreed within 0.13 meV per atom in nine of ten, but about one magnetic run in fifty ended in another state."}, "notes": ["A learned potential took the relaxation's first steps, and DFT finished it. No distortion of lower symmetry was looked for, except any that an order of spins or orbitals brings, so the crystal may be unstable against one.", "The values with spin–orbit coupling rest on a further run, with no atom moved and the spins started along c. All the others leave it out. In our tests on six compounds, our DFT code and VASP differed by 0.01 eV per atom on average in the coupling's effect on the formation energy.", "The hull is built from a list of measured and predicted phases of these elements, in the same method. Most of those were relaxed by a learned potential and then loosely by DFT, which in a few left the potential's cell as it was.", "In our tests the cohesive energies of 22 transition metals missed by 0.4 eV per atom on average, and a compound carries its elements' errors in proportion.", "Without spin–orbit coupling, which lowers free atoms of Tl, Pb, Bi and Po, the cohesive energy is too high.", "The states at the Fermi level are averaged over about 0.1 eV.", "A label such as Mn1 counts that element's sites, in the structure's order.", "The formation energy is relative to hcp Tl, antiferromagnetic δ-Mn (lower in r²SCAN than its usual form) and orthorhombic S₈.", "Our list of phases has no other structure of this formula, so none was compared.", "Without a U, r²SCAN can turn an insulating sulfide or selenide with moments into a metal, as r²SCAN did GaV₄S₈ in our tests, though most such metals had no gap in HSE06 either.", "r²SCAN can give a metal moments that are too large, or that the real one lacks, and can choose the wrong order."], "structure": {"cell": {"a": 5.971, "b": 3.486, "c": 7.619, "beta": 90.76}, "sites": [["Tl", "1a", 0, 0, 0], ["Mn", "1c", 0, 0, 0.5], ["Mn", "1h", 0.5, 0.5, 0.5], ["S", "2m", 0.329, 0, 0.3296], ["S", "2n", 0.1677, 0.5, 0.6766]], "relaxed_in": "r²SCAN", "before_relaxation": {"source": "a calculated one, made by putting other elements into a structure from the Materials Project or the Crystallography Open Database and relaxing it with the learned potential PET-OMat", "space_group": "P2/m", "cell": {"a": 5.818, "b": 3.393, "c": 7.8, "beta": 90.9}, "sites": [["Tl", "1a", 0, 0, 0], ["Mn", "1c", 0, 0, 0.5], ["Mn", "1h", 0.5, 0.5, 0.5], ["S", "2m", 0.3317, 0, 0.3332], ["S", "2n", 0.1703, 0.5, 0.6677]]}}, "values": {"formation_energy_eV_per_atom": -0.753, "energy_above_hull_meV_per_atom": 4, "cohesive_energy_eV_per_atom": 3.66, "band_gap_eV": 0.0, "states_at_fermi_level_per_eV_per_atom": 0.4, "unenhanced_sommerfeld_coefficient_mJ_per_K2_per_mol_of_atoms": 0.95, "density_g_per_cm3": 4.63, "volume_Å3_per_atom": 22.66, "magnetic_order": "ferromagnetic", "kind_of_order_is_decided_in_this_method": true, "net_moment_μB_per_formula_unit": 7.0, "formation_energy_with_spin_orbit_eV_per_atom": -0.732, "band_gap_with_spin_orbit_eV": 0.0, "states_at_fermi_level_with_spin_orbit_per_eV_per_atom": 0.4, "dimensions_of_bonding": 3, "is_polar": false, "nearest_neighbours_Å": {"Mn–S": 2.37, "Tl–S": 3.17}, "neighbours": {"Tl": "6 S (2 at 3.17 and 4 at 3.19 Å) and 2 Tl at 3.49 Å", "Mn1": "6 S (2 at 2.37 and 4 at 2.41 Å) [MnS₆ octahedron]", "Mn2": "6 S (4 at 2.39 and 2 at 2.41 Å) [MnS₆ octahedron, angles 87 to 93°]", "S1": "3 Mn (1 at 2.37 and 2 at 2.39 Å) and 1 Tl at 3.17 Å", "S2": "3 Mn at 2.41 Å and 2 Tl at 3.19 Å"}, "shortest_distances_of_other_pairs_Å": {"Mn–Mn": 3.46, "Tl–Mn": 3.81}, "lowest_mixture_of_other_formulas": [{"formula": "TlMn4S8", "space_group": "R-3m", "share_of_atoms": 0.796, "formation_energy_eV_per_atom": -0.769, "structure_is_from": "Alexandria"}, {"formula": "Tl2S", "space_group": "P3", "share_of_atoms": 0.122, "formation_energy_eV_per_atom": -0.436, "structure_is_from": "the Materials Project"}, {"formula": "MnS", "space_group": "F-43m", "share_of_atoms": 0.082, "formation_energy_eV_per_atom": -1.12, "structure_is_from": "the Materials Project"}], "energy_above_that_mixture_meV_per_atom": 4}, "notes_on_the_results": {"notes": ["Through its 6 S, Tl shares faces with 2 Mn, edges with 2 Tl, and corners with 12 Mn. Through its 6 S, Mn1 shares faces with 2 Tl, edges with 6 Mn, and corners with 4 Tl. Through its 6 S, Mn2 shares edges with 6 Mn, and corners with 8 Tl.", "The MnS in the mixture lies 45 meV per atom below its usual form, which is in space group Fm-3m (COD 9008675).", "The relaxed crystal is itself among the listed phases, one from Alexandria."]}, "run_times": {"relaxation_and_ground_state": ["Our DFT code, r²SCAN single point (7 atoms, 60 k-points, spin-polarised): 8 s on 4 vCPUs (Intel Xeon 6975P-C).", "Our DFT code, r²SCAN relaxation, 2 runs (7 atoms, spin-polarised): 16 s (550 k-points, 5 steps) and 18 s (240 k-points, 9 steps) on 16 vCPUs (AMD EPYC).", "Our DFT code, r²SCAN relaxation (7 atoms, 560 k-points, spin-polarised, 5 steps): 2.8 min on 4 vCPUs (AMD EPYC 7R43).", "Our DFT code, r²SCAN single point, 15 runs (spin-polarised, light settings): from 8 s (7 atoms, 280 k-points) to 84 s (28 atoms, 72 k-points) on 4 vCPUs, summing to 7.8 min.", "Our DFT code, r²SCAN single point, 2 runs (spin-polarised, light settings): 7 s (14 atoms, 144 k-points) and 9 s (28 atoms, 70 k-points) on 16 vCPUs (AMD EPYC).", "Our DFT code, r²SCAN relaxation, 3 runs (spin-polarised): from 70 s (14 atoms, 120 k-points, 8 steps) to 88 s (7 atoms, 560 k-points, 6 steps) on 4 vCPUs, summing to 4.1 min.", "Our DFT code, r²SCAN relaxation, 2 runs (spin-polarised): 21 s (14 atoms, 280 k-points, 3 steps) and 40 s (28 atoms, 140 k-points, 4 steps) on 16 vCPUs (AMD EPYC).", "Our DFT code, r²SCAN single point with band energies, 3 runs (7 atoms, 560 k-points, spin-polarised): from 38 s (bands at 29 k-points) to 83 s (bands at 374 k-points) on 4 vCPUs (Intel Xeon 6975P-C), summing to 2.8 min.", "Our DFT code, r²SCAN single point with density of states (7 atoms, 120 k-points, 960-point k-mesh for the density of states, spin-polarised): 44 s on 4 vCPUs (Intel Xeon Platinum 8488C).", "Our DFT code, r²SCAN+SOC single point with density of states (7 atoms, 120 k-points, 960-point k-mesh for the density of states): 10 s on one H100 GPU.", "Together these used 1.7 vCPU-hours and 10 s of an H100."]}}